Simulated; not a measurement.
{"formula": "PbVSbO6", "space_group": "P312", "property": "relaxed structure and formation energy", "method": {"name": "r²SCAN", "program": "dft", "known_error": "On oxides and halides in our tests, it missed measured formation enthalpies by 0.07 eV per atom and volumes by 1% on average. Its competing phases and elements may have used any of our builds. Put on one zero, their energies agreed within 0.13 meV per atom in nine of ten, but about one magnetic run in fifty ended in another state."}, "notes": ["A learned potential took the relaxation's first steps, and DFT finished it. No distortion of lower symmetry was looked for, except any that an order of spins or orbitals brings, so the crystal may be unstable against one.", "The values with spin–orbit coupling rest on a further run, with no atom moved. All the others leave it out. In our tests on four compounds of Pb, formation energies lay 0.12 eV per atom below measured enthalpies on average without the coupling, and 0.03 below with it.", "The hull is built from a list of measured and predicted phases of these elements, in the same method. Most of those were relaxed by a learned potential and then loosely by DFT, which in a few left the potential's cell as it was.", "In our tests the cohesive energies of 22 transition metals missed by 0.4 eV per atom on average, and a compound carries its elements' errors in proportion.", "Without spin–orbit coupling, which lowers free atoms of Tl, Pb, Bi and Po, the cohesive energy is too high.", "The formation energy is relative to fcc Pb, bcc V, rhombohedral Sb and O₂ molecules.", "Our list of phases has no other structure of this formula, so none was compared."], "values": {"formation_energy_eV_per_atom": -1.853, "energy_above_hull_meV_per_atom": 75, "cohesive_energy_eV_per_atom": 4.86, "band_gap_eV": 0.76, "gap_is_direct": true, "least_direct_gap_eV": 0.76, "density_g_per_cm3": 6.42, "volume_Å3_per_atom": 13.68, "magnetic_order": "none", "formation_energy_with_spin_orbit_eV_per_atom": -1.809, "band_gap_with_spin_orbit_eV": 0.74, "least_direct_gap_with_spin_orbit_eV": 0.74, "dimensions_of_bonding": 3, "is_polar": false, "nearest_neighbours_Å": {"V–O": 1.88, "Sb–O": 1.98, "Pb–O": 2.55}, "neighbours": {"Pb": "6 O at 2.55 Å [PbO₆ octahedron, angles 86 to 96°]", "V": "6 O at 1.88 Å [VO₆ octahedron, angles 81 to 99°]", "Sb": "6 O at 1.98 Å [SbO₆ octahedron, angles 76 to 99°]", "O": "1 V at 1.88 Å, 1 Sb at 1.98 Å (V–O–Sb 101°) and 1 Pb at 2.55 Å"}, "shortest_distances_of_other_pairs_Å": {"V–Sb": 2.99, "Pb–V": 4.0, "Pb–Sb": 4.0}, "lowest_mixture_of_other_formulas": [{"formula": "PbSb2O6", "space_group": "P-31m", "share_of_atoms": 0.5, "formation_energy_eV_per_atom": -1.552, "structure_is_from": "the Materials Project"}, {"formula": "Pb2V2O7", "space_group": "P2_1/c", "share_of_atoms": 0.306, "formation_energy_eV_per_atom": -2.194, "structure_is_from": "the Materials Project"}, {"formula": "V2O5", "space_group": "P4/n", "share_of_atoms": 0.194, "formation_energy_eV_per_atom": -2.478, "structure_is_from": "our own calculations"}], "energy_above_that_mixture_meV_per_atom": 75}, "structure": {"cell": {"a": 5.18, "c": 5.3}, "sites": [["Pb", "1a", 0, 0, 0], ["V", "1d", "1/3", "2/3", 0.5], ["Sb", "1f", "2/3", "1/3", 0.5], ["O", "6l", 0.0142, 0.3948, 0.7035]], "relaxed_in": "r²SCAN", "before_relaxation": {"source": "a calculated one from the Alexandria database", "space_group": "P312", "cell": {"a": 5.254, "c": 5.379}, "sites": [["Pb", "1a", 0, 0, 0], ["V", "1d", "1/3", "2/3", 0.5], ["Sb", "1f", "2/3", "1/3", 0.5], ["O", "6l", 0.0137, 0.3931, 0.7034]]}}, "notes_on_the_results": {"notes": ["Through its 6 O, Pb shares corners with 6 V and 6 Sb. Through its 6 O, V shares edges with 3 Sb, and corners with 6 Pb. Through its 6 O, Sb shares edges with 3 V, and corners with 6 Pb.", "The V₂O₅ in the mixture lies 12 meV per atom below a measured form, which is in space group Pmmn (COD 2020756).", "No moments survive from a start with parallel spins.", "The band gap is direct, at A. The conduction bands are as low at Γ, to within 0.01 eV.", "Spin–orbit coupling changes the gap by at most a third, and on average narrows the direct gaps by under a third of the least one, so the bands are taken not to be inverted by it.", "At its size, the gap in r²SCAN is typically 20 to 40% too narrow, by our tests, and can be under half the real one."]}, "run_times": {"relaxation_and_ground_state": ["The learned potential PET-OMat, first guess at the structure, which DFT may not use (9 atoms): 7 s on 4 vCPUs (Intel Xeon).", "r²SCAN single point, 3 runs (9 atoms): from 8 s (5×5×5 k-mesh) to 16 s (7×7×7 k-mesh) on 4 vCPUs (Intel Xeon), summing to 37 s.", "r²SCAN relaxation (9 atoms, 81 k-points, 6 steps): 15 s on 4 vCPUs (Intel Xeon).", "r²SCAN single point with band energies, 2 runs (9 atoms, 6×6×6 k-mesh): 12 s (bands at 6 k-points) and 29 s (bands at 151 k-points) on 4 vCPUs (Intel Xeon).", "r²SCAN+SOC single point with band energies (9 atoms, 5×5×5 k-mesh, bands at 9 k-points): 20 s on 4 vCPUs (Intel Xeon).", "r²SCAN+SOC single point with band energies (9 atoms, 5×5×5 k-mesh, with a search for the band edges over many further k-points): 34 s on 16 vCPUs (Intel Xeon).", "Together these used 17 vCPU-minutes."]}}